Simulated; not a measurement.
{"formula": "RuO2", "space_group": "Pa-3", "property": "electric field gradients and quadrupole couplings", "method": {"name": "r²SCAN", "program": "dft", "known_error": "In our tests on 74 crystals, none a known magnet or with a U, 83 quadrupole couplings lay typically 10% from the measured ones, but small ones can be far off, and in four salts with nearly degenerate d orbitals Fe's Mössbauer splittings were mostly 1.6 to 3 times too large."}, "notes": ["The gradients are for atoms at rest. Vzz is the tensor's principal value of largest size. A coupling is the size of eQVzz/h, for the isotope's tabulated quadrupole moment Q (Stone, IAEA, INDC(NDS)-0833, 2021).", "The gradients are those of the magnetic state, whose order, uneven filling of the orbitals or slight distortion can give a site a gradient or an asymmetry that the structure's symmetry forbids. Where it makes a site's atoms differ, the largest is given. An NQR line leaves out the hyperfine field of that order, which would split it.", "The remaining notes are on the crystal's structure and ground state.", "A real form can lie above another if it is made at high pressure or temperature. DFT can also misrank two forms, as r²SCAN puts rutile above anatase, and hcp Co above bcc.", "Without a U, r²SCAN can turn an insulating oxide or halide with moments into a metal.", "r²SCAN can give a metal moments that are too large, or that the real one lacks, and can choose the wrong order."], "caution": "Some of these results are doubtful; see the notes after them.", "structure": {"cell": {"a": 4.848}, "sites": [["Ru", "4a", 0, 0, 0], ["O", "8c", 0.3503, 0.3503, 0.3503]], "relaxed_in": "r²SCAN", "starting_structure": "a calculated one from the Materials Project"}, "values": {"sites": {"Ru": {"Vzz_1e21_V_per_m2": -7.86, "asymmetry": 0.63, "isotope": "101Ru", "quadrupole_coupling_size_MHz": 87.5, "highest_NQR_line_MHz": 24.6}, "O": {"Vzz_1e21_V_per_m2": -3.82, "asymmetry": 0.01, "Vzz_axis": "along ⟨111⟩", "isotope": "17O", "quadrupole_coupling_size_MHz": 2.36, "highest_NQR_line_MHz": 0.709}}}, "ground_state": {"method": "r²SCAN", "program": "dft", "energy_above_hull_meV_per_atom": 74, "magnetic_order": "antiferromagnetic"}, "notes_on_the_results": {"notes": ["By Löwdin's projections, O's p orbital along the axis of Vzz holds 1.65 electrons, and the two across it 1.59 each on average. These counts move charge from anions to cations, so they compare only between sites with like neighbours, and to about 0.03 electron. So small an imbalance says little about the gradient.", "At Ru, a coarser mesh of k-points may change the gradient by up to a quarter, or by 0.04 × 10²¹ V/m² where it is small.", "The remaining notes are on the crystal's structure and ground state.", "The crystal lies 74 meV per atom above another structure of this formula, a measured one (COD 9007541) in space group P4_2/mnm.", "The ground state leaves out spin–orbit coupling, which is strong on Ru, and can change or remove the moments, and with them the order and any gap."]}, "run_times": {"this_property": ["r²SCAN single point with electric field gradients, 2 runs (12 atoms, spin-polarised): 38 s (700 k-points) and 2.0 min (1,600 k-points) on 16 vCPUs.", "r²SCAN single point (12 atoms, 700 k-points, spin-polarised): 42 s on 16 vCPUs (AMD EPYC).", "Together these used 53 vCPU-minutes."]}}